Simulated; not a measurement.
{"series": "H2* + Cl* → HCl* + H* on CoSi(100)", "what_changes": "the layer that covers the face", "about": "These values are gathered from the members' own records, and the series may have further members that aren't given here. A pair of members is compared in the methods that have both. The methods disagree on it if two put it in opposite orders, each by more than any stated margin, and it's otherwise too close to tell if one is within that margin. Signs are counted likewise. A percentage is null where the mean size is within the margin. Agreement between methods doesn't show that they're right.", "quantities": [{"quantity": "the top above the reactants, in eV", "methods_and_checks": ["Plane-wave PAW DFT. rev-vdW-DF2 made the structures and vibrations, from starts that learned potentials proposed, and r²SCAN+rVV10, optB88-vdW and RPBE are single points on those structures. optB88-vdW is close kin to rev-vdW-DF2, so their agreement shows little. RPBE has no dispersion, so it binds large fragments too weakly, to the slab and to each other. A star marks what is adsorbed. Energies are electronic, with no zero-point energy unless they say so. PET-MAD ran with D3 dispersion. A covered cell keeps its whole layer, and no barrier to getting through that is counted. Against 15 barriers of small molecules on Ru, Rh, Ir and NiAl, derived from measurements (three are those of functionals that match molecular beams, one of them RPBE), the mean absolute error was 0.41 eV (46% of the mean size) in rev-vdW-DF2, 0.50 (55%) in r²SCAN+rVV10, 0.35 (39%) in optB88-vdW and 0.16 (18%) in RPBE. On average rev-vdW-DF2 put the 7 from the gas 0.56 eV (77%) too low, the 5 splittings on the surface 0.29 eV (31%) too low and the 3 recombinations 0.28 eV (22%) too high. In rev-vdW-DF2, 29 differences between them of over 0.2 eV (0.87 on average) were 58% off, and 86% had the right sign. So rev-vdW-DF2 missed our pass mark (0.2 eV and 25%, with differences under 50% off and 85% right in sign). RPBE met it. Trends between faces are barely tested. No measured case had a halogen, a precursor or a large ligand, or was on Mo or a silicide. That check is of clean faces. Among spectators only two values were checked, water's binding among O on Ru and CO's barrier to burning among O on Rh (with 0.44 of a layer, against the measured 0.5), and the mean absolute error was 0.18 eV (20% of the mean size) in rev-vdW-DF2, 0.33 (37%) in r²SCAN+rVV10, 0.18 (21%) in optB88-vdW and 0.27 (30%) in RPBE. These are too few for a pass."], "members": [{"member": "none", "note": "In DFT a rough band between a minimum of the reactants and one of the products showed no saddle above both, so the top is the highest minimum on it.", "rev-vdW-DF2": 1.14, "r²SCAN+rVV10": 1.26, "optB88-vdW": 1.12, "RPBE": 1.13}, {"member": "Cl*, 10 in the cell, or 8.5 a nm²", "note": "Its own record lists doubts. ", "rev-vdW-DF2": 0.8, "r²SCAN+rVV10": 0.79, "optB88-vdW": 0.87, "RPBE": 0.76}], "agreement": {"margin": 0.05, "all methods but RPBE": {"on_each_member's_sign": {"agree": 2, "disagree": 0}, "on_each_pair's_order": {"agree": 1, "disagree": 0}}, "all methods": {"on_each_member's_sign": {"agree": 2, "disagree": 0}, "on_each_pair's_order": {"agree": 1, "disagree": 0}}, "r²SCAN+rVV10 against rev-vdW-DF2": {"on_each_member's_sign": {"agree": 2, "disagree": 0}, "on_each_pair's_order": {"agree": 1, "disagree": 0}, "mean_difference": 0.055, "mean_absolute_difference_as_percent_of_the_mean_size": 6.7, "mean_absolute_difference_in_changes_between_members_as_percent_of_their_mean_size": 38.2}, "optB88-vdW against rev-vdW-DF2": {"on_each_member's_sign": {"agree": 2, "disagree": 0}, "on_each_pair's_order": {"agree": 1, "disagree": 0}, "mean_difference": 0.025, "mean_absolute_difference_as_percent_of_the_mean_size": 4.6, "mean_absolute_difference_in_changes_between_members_as_percent_of_their_mean_size": 26.5}, "RPBE against rev-vdW-DF2": {"on_each_member's_sign": {"agree": 2, "disagree": 0}, "on_each_pair's_order": {"agree": 1, "disagree": 0}, "mean_difference": -0.025, "mean_absolute_difference_as_percent_of_the_mean_size": 2.6, "mean_absolute_difference_in_changes_between_members_as_percent_of_their_mean_size": 8.8}}}]}